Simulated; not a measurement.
{"formula": "SmPS4", "space_group": "I4_1/acd", "property": "phonon spectrum", "method": {"name": "harmonic phonons by finite displacements in r²SCAN", "program": "Our DFT code for the forces and phonopy 4.13 for the interpolation, with our own scripts for the force constants and sums", "known_error": "In our tests of r²SCAN on insulators without moments, the highest optical frequency at Γ, without any longitudinal shift, was typically 1.3% from the measured one (91 crystals) and the entropy at 298 K 1.2% (62), with nine in ten within about 6 and 4%, but one soft polar mode was 30% too low."}, "notes": ["The force constants are from frozen waves at 3 distinct wavevectors, on a superlattice that is at least 15 Å across.", "The LO–TO splitting is from Born charges and ε∞ found by perturbation theory in our DFT code with r²SCAN.", "The sums over the modes are given whether or not the crystal survives to each temperature, and leave out anharmonicity and thermal expansion.", "The sums also lack the part of the 4f electrons that are held in the core.", "An instability between the calculated wavevectors could be missed, as could a weak one to a uniform strain.", "The Debye temperature is that of a Debye spectrum with the same mean frequency, and can lie far from the usual one, which rests on the sound waves.", "The dispersion's lines are in the reciprocal axes of the conventional cell, and run from Γ up to the wave that doubles the primitive cell. A point with * is interpolated, which is least sure for the lowest branches, and can make a real mode imaginary. At ζ = 0 the longitudinal modes have their shift for that direction. Only the lowest and the highest modes are listed, and … stands for the rest.", "Wavevectors q are in the reciprocal axes of the conventional cell.", "Our tests of these vibrations against measurement had no crystal with a partly filled 4f shell in the core.", "The remaining notes are on the crystal's structure and ground state.", "Sm is calculated as trivalent, with its 4f electrons held in the core, so their moment and levels are left out. Its PAW file is pslibrary's, regenerated with an added f projector that was set by agreement with VASP.", "Sm's empty 4f level may really lie below the conduction band, and narrow the gap.", "The gap in r²SCAN is usually too narrow, unless a real 4f level lies inside it."], "caution": "The crystal's structure or ground state is in some doubt; see the notes after the results.", "structure": {"origin_choice": 2, "cell": {"a": 10.862, "c": 19.283}, "sites": [["Sm", "8a", 0, 0.25, 0.375], ["Sm", "8b", 0, 0.25, 0.125], ["P", "16e", 0.0377, 0, 0.25], ["S", "32g", 0.0666, 0.0027, 0.8378], ["S", "32g", 0.0906, 0.1131, 0.0024]], "relaxed_in": "r²SCAN", "starting_structure": "a measured one from the Crystallography Open Database"}, "values": {"has_imaginary_modes": false, "highest_frequency_cm-1": 596, "optical_frequencies_at_gamma_cm-1": [52, 52, 58, 58, 59, 59, 62, 64, 64, 67, 67, 67, 78, 81, 83, 84, 84, 86, 86, 95, 96, 96, 97, 101, 102, 102, 104, 104, 111, 115, 117, 117, 120, 120, 120, 121, 121, 128, 128, 128, 132, 132, 137, 137, 137, 140, 142, 145, 145, 150, 157, 158, 158, 160, 160, 163, 166, 167, 172, 174, 174, 174, 174, 176, 176, 180, 188, 188, 188, 190, 193, 197, 197, 198, 199, 210, 212, 248, 248, 252, 252, 252, 253, 253, 256, 256, 257, 257, 259, 261, 272, 275, 279, 280, 281, 281, 285, 285, 288, 290, 294, 296, 296, 298, 306, 306, 313, 314, 319, 422, 422, 426, 426, 426, 429, 429, 430, 555, 557, 557, 559, 559, 563, 563, 563, 566, 568, 568, 571, 572, 573, 573, 575, 576, 576, 579, 583, 583, 590, 594, 596], "frequencies_at_zone_boundary_cm-1": {"q = (0, 0, 1)": [33, 33, 46, 46, 49, 49, 61, 61, 64, 64, 68, 68, 68, 68, 78, 78, 82, 82, 87, 87, 88, 88, 93, 93, 94, 94, 100, 100, 103, 103, 108, 108, 110, 110, 110, 110, 117, 117, 124, 124, 130, 130, 131, 131, 138, 138, 140, 140, 146, 146, 150, 150, 152, 152, 158, 158, 160, 160, 164, 164, 172, 172, 173, 173, 173, 173, 174, 174, 184, 184, 187, 187, 191, 191, 198, 198, 198, 198, 210, 210, 245, 245, 252, 252, 256, 256, 257, 257, 258, 258, 261, 261, 268, 268, 272, 272, 274, 274, 284, 284, 288, 288, 295, 295, 296, 296, 307, 307, 309, 309, 316, 316, 424, 424, 426, 426, 426, 426, 429, 429, 557, 557, 558, 558, 560, 560, 563, 563, 563, 563, 573, 573, 574, 574, 577, 577, 579, 579, 585, 585, 589, 589, 596, 596], "q = (1/2, 1/2, 0)": [45, 45, 51, 51, 56, 56, 56, 56, 62, 62, 64, 64, 69, 69, 73, 73, 75, 75, 86, 86, 91, 91, 92, 92, 96, 96, 102, 102, 106, 106, 106, 106, 108, 108, 108, 108, 123, 123, 124, 124, 128, 128, 132, 132, 139, 139, 140, 140, 145, 145, 148, 148, 154, 154, 158, 158, 164, 164, 165, 165, 166, 166, 169, 169, 170, 170, 177, 177, 181, 181, 183, 183, 200, 200, 202, 202, 202, 202, 204, 204, 252, 252, 252, 252, 255, 255, 257, 257, 258, 258, 261, 261, 264, 264, 271, 271, 276, 276, 284, 284, 285, 285, 292, 292, 302, 302, 308, 308, 312, 312, 316, 316, 424, 424, 426, 426, 427, 427, 428, 428, 557, 557, 558, 558, 563, 563, 566, 566, 567, 567, 570, 570, 572, 572, 577, 577, 584, 584, 585, 585, 588, 588, 590, 590]}, "dispersion_cm-1": {"(ζ, 0, 0)": {"ζ = 0": [0, 0, 0, 52, 52, 58, 58, 59, 59, 62, 64, 64, 67, 67, 67, 78, 81, 83, 84, 84, 87, 87, 95, "…", 583, 583, 588, 590, 594, 596], "ζ = 1/2*": [30, 38, 46, 52, 53, 54, 58, 59, 61, 65, 65, 66, 67, 70, 71, "…", 588, 588, 589, 589, 594], "ζ = 1": [33, 33, 46, 46, 49, 49, 61, 61, 64, 64, 68, 68, 68, 68, 78, 78, 82, 82, 87, 87, 88, 88, 93, 93, 95, 95, 100, 100, 103, 103, "…", 577, 577, 579, 579, 585, 585, 589, 589, 596, 596]}, "(ζ, ζ, 0)": {"ζ = 0": [0, 0, 0, 52, 52, 58, 58, 59, 59, 62, 64, 64, 67, 67, 67, 78, 81, 83, 84, 84, 87, 87, 95, "…", 583, 583, 588, 590, 594, 596], "ζ = 1/4*": [23, 28, 44, 53, 55, 58, 58, 58, 58, 61, 64, 65, 67, 67, 68, 70, "…", 586, 588, 590, 591, 594], "ζ = 1/2": [45, 45, 51, 51, 56, 56, 56, 56, 62, 62, 64, 64, 69, 69, 73, 73, 75, 75, 86, 86, 91, 91, 92, 92, 96, 96, 101, 101, 106, 106, 106, 106, "…", 577, 577, 584, 584, 585, 585, 588, 588, 590, 590]}, "(0, 0, ζ)": {"ζ = 0": [0, 0, 0, 52, 52, 58, 58, 59, 59, 62, 64, 64, 67, 67, 67, 78, 81, 83, 84, 84, 87, 87, 95, 97, 97, "…", 583, 583, 590, 594, 596, 596], "ζ = 1/2*": [22, 22, 43, 46, 46, 59, 59, 60, 60, 63, 65, 65, 66, 66, 66, 79, 81, 86, 86, 88, 88, 88, 93, "…", 584, 584, 589, 594, 595, 596], "ζ = 1": [33, 33, 46, 46, 49, 49, 61, 61, 64, 64, 68, 68, 68, 68, 78, 78, 82, 82, 87, 87, 88, 88, 93, 93, 95, 95, 100, 100, 103, 103, "…", 577, 577, 579, 579, 585, 585, 589, 589, 596, 596]}}, "density_of_states": {"bin_width_cm-1": 40, "percent_of_modes": [1, 11, 13, 14, 13, 3, 12, 10, 0, 0, 6, 0, 0, 3, 14]}, "mean_frequency_cm-1": 250, "mean_frequency_by_element_cm-1": {"Sm": 99, "P": 419, "S": 246}, "debye_temperature_of_the_mean_frequency_K": 480, "widest_gap_cm-1": 125, "branch_groups": [{"branches": 80, "range_cm-1": [0, 212], "kinetic_energy_percent": {"S": 62, "Sm": 29}}, {"branches": 32, "range_cm-1": [245, 319], "kinetic_energy_percent": {"S": 90}}, {"branches": 8, "range_cm-1": [422, 430], "kinetic_energy_percent": {"S": 100}}, {"branches": 24, "range_cm-1": [555, 596], "kinetic_energy_percent": {"P": 62, "S": 38}}], "zero_point_energy_meV_per_atom": 46.6, "vibrational_free_energy_meV_per_atom": {"50 K": 46, "100 K": 43, "200 K": 27, "298 K": 2, "600 K": -114, "1000 K": -325}, "vibrational_entropy_J_per_K_mol_atoms": {"50 K": 3.1, "100 K": 9.4, "200 K": 20.2, "298 K": 28.3, "600 K": 44.3, "1000 K": 56.7}, "isochoric_heat_capacity_J_per_K_mol_atoms": {"50 K": 5.9, "100 K": 12.4, "200 K": 18.7, "298 K": 21.4, "600 K": 23.9, "1000 K": 24.6}, "isochoric_specific_heat_at_298_K_J_per_g_K": 0.415, "mean_on_site_force_constant_N_per_m": {"Sm": 109, "P": 394, "S": 153}, "rms_displacement_along_one_axis_at_298_K_Å": {"Sm": 0.098, "P": 0.094, "S": 0.112}, "rms_displacement_along_one_axis_at_0_K_Å": {"Sm": 0.038, "P": 0.047, "S": 0.055}, "rms_displacement_by_axis_at_298_K_Å": {"Sm": {"c": 0.091, "perpendicular to c": 0.102}, "P": {"c": 0.087, "perpendicular to c": 0.097}, "S": {"c": 0.108, "perpendicular to c": 0.114}}}, "ground_state": {"method": "r²SCAN", "program": "our DFT code", "energy_above_hull_meV_per_atom": 0, "magnetic_order_without_4f_moments": "none"}, "notes_on_the_results": {"notes": ["The optical frequencies at Γ are without the shift of the longitudinal modes, which takes none above the highest.", "The zone's boundary is listed only where a wave doubles the cell. The softest mode there has 59% of its kinetic energy on Sm and 35% on S, and moves the atoms mostly perpendicular to c.", "The remaining notes are on the crystal's structure and ground state.", "The crystal's relaxation moved far from the starting structure.", "Learned potentials relaxed some other structures of this formula and put them higher, and DFT didn't calculate them, so one may still be lower."]}, "run_times": {"this_property": ["Our DFT code, r²SCAN single point (48 atoms, 16 k-points): 47 s on 4 vCPUs (AMD EPYC).", "Our DFT code, r²SCAN single point, 49 runs: from 28 s (48 atoms, 16 k-points) to 2.4 min (96 atoms, 8 k-points) on 16 vCPUs, summing to 51 min.", "Our DFT code, r²SCAN DFPT permittivity and Born charges with their ground state (48 atoms, 16 k-points, 16-point k-mesh for the field's response in a reduced basis): 9.0 min on 16 vCPUs (AMD EPYC).", "phonopy, phonon spectrum and thermal properties from given force constants (48 atoms): 16 s on 4 vCPUs (Intel Xeon).", "phonopy, phonon density of states from given force constants (48 atoms): 3 s on 4 vCPUs (Intel Xeon).", "phonopy, phonon dispersion from given force constants (48 atoms): 3 s on 4 vCPUs (Intel Xeon).", "Together these used 16 vCPU-hours."]}}